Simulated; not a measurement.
{"formula": "ScIr7", "space_group": "Fm-3m", "property": "plasma frequency and Fermi velocity", "method": {"name": "r²SCAN", "program": "The DFT code and BoltzTraP2 26.3.1", "known_error": "In our tests on 28 metals, its plasma frequencies missed the measured ones by 13% in the median and were mostly too high, most of all in the magnets Fe and FeSn, at 1.7 and 2.6 times the measured."}, "notes": ["BoltzTraP2 interpolated the bands from 969 irreducible k-points. The sums over the Fermi surface are at 300 K, without spin–orbit coupling. The plasma frequency is Drude's, unscreened. All electrons are taken to have one mean free path λ, which isn't calculated. Correlations that make electrons heavier are left out."], "values": {"plasma_frequency_eV": 7.37, "rms_fermi_velocity_1e5_m_per_s": 6.62, "resistivity_times_mean_free_path_1e-16_ohm_m2": 6.81}, "structure": {"cell": {"a": 7.748}, "sites": [["Sc", "4a", 0, 0, 0], ["Ir", "4b", 0.5, 0.5, 0.5], ["Ir", "24d", 0, 0.25, 0.25]], "relaxed_in": "r²SCAN", "starting_structure": "a calculated one from the Alexandria database"}, "ground_state": {"method": "r²SCAN", "program": "dft", "energy_above_hull_meV_per_atom": 0, "magnetic_order": "none"}, "notes_on_the_results": {"notes": ["On their own k-mesh, these sums have 0.69 states per eV and atom at the Fermi level."]}, "run_times": {"this_property": ["r²SCAN single point with band energies, 3 runs (8 atoms, 7×7×7 k-mesh): from 9 s (bands at 35 k-points) to 20 s (bands at 165 k-points) on 4 vCPUs (AMD EPYC), summing to 42 s.", "r²SCAN single point with band energies, 6 runs (8 atoms, 7×7×7 k-mesh): from 8 s (bands at 320 k-points) to 14 s (bands at 969 k-points) on 16 vCPUs (AMD EPYC), summing to 64 s.", "BoltzTraP2, band interpolation and Boltzmann transport, 5 runs (8 atoms, 15 bands): from 15 s (72 irreducible k-points) to 49 s (969 irreducible k-points) on 4 vCPUs (AMD EPYC), summing to 2.1 min.", "Together these used 28 vCPU-minutes."]}}